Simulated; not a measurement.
{"step": "CoCp(CO)* → Co(CO)* + (Cp)*", "abbreviations": {"Cp": "cyclopentadienyl, C5H5"}, "face": "CoSi(100)", "about": "Part of a network of reactions for the thermal atomic layer deposition of CoSi on itself. The slab was cut from the crystal at rev-vdW-DF2's lattice (a = 4.419 Å), and is 7.5 Å thick, with its lowest 50% of atoms held and Co and Si outermost. In rev-vdW-DF2 it had the lowest surface energy, by only 1 to 3%, of 29 endings of 6 low-index faces that aren't polar, each in its smallest cell, at chemical potentials midway between those of the film's equilibria with its two neighbouring solids. In rev-vdW-DF2's tests of this slab with Cl, CO and an adatom, a finer k-mesh than the energies' moved an energy of adsorption by up to 0.008 eV (0.5%), a wider cell (where the site was the same) by 0.005 eV (0.3%), and more held layers by 0.01 eV (0.7%), where the percentages are of those energies' mean size. The clean slab has no moment in rev-vdW-DF2, but r²SCAN+rVV10 has a magnetic state that is 20 meV an atom lower, which isn't used.", "method": "Plane-wave PAW DFT in our DFT code. rev-vdW-DF2 made the structures and vibrations, from starts that learned potentials proposed, and r²SCAN+rVV10, optB88-vdW and RPBE are single points on those structures. optB88-vdW is close kin to rev-vdW-DF2, so their agreement shows little, and RPBE has no dispersion, so it binds large fragments too weakly. A star marks what is adsorbed. Each fragment is alone in its cell on a clean face, where a film that grows is crowded and rough. Energies are electronic, with no zero-point energy unless they say so. The slab is Co48Si48, with its lowest 48 atoms held, in a cell of 1.17 nm² by 25 Å, with a dipole correction. Its k-mesh is 2×2 shifted for structures and 3×3 for energies, which are extrapolated from a Gaussian smearing of 0.2 eV. Each energy had a search for lower electronic states. rev-vdW-DF2's also tested for a magnet, and the other methods have spin only where it found one. Wavenumbers are with the slab held still, so by the reduced mass the stretch of a bond to one of its atoms is too low, by up to about half where that atom is much the lighter. Reactants and products are each at their lowest found, and apart, from runs that aren't among those timed here. Atoms count as bonded within 1.22 times the sum of their covalent radii plus 0.1 Å, and hollows of different stacking aren't told apart.", "search": "The learned potential PET-MAD began 32 scans, and refined the lowest, which it also tried at 24 other places. Another learned potential climbed from 32 copies of the lowest tops. DFT tried 4 of the lowest paths, and a lower one may exist. Moves between sites and conformers are taken to be faster than the step. One calculator jumped between all these structures, which is the likely cause of any warning on its trajectory's energy.", "known_errors": ["Against 15 barriers of small molecules on Ru, Rh, Ir and NiAl, derived from measurements (three are those of functionals that match molecular beams, one of them RPBE), the mean absolute error was 0.41 eV (46% of the mean size) in rev-vdW-DF2, 0.50 (55%) in r²SCAN+rVV10, 0.35 (39%) in optB88-vdW and 0.16 (18%) in RPBE. On average rev-vdW-DF2 put the 7 from the gas 0.56 eV (77%) too low, the 5 splittings on the surface 0.29 eV (31%) too low and the 3 recombinations 0.28 eV (22%) too high. In rev-vdW-DF2, 29 differences between them of over 0.2 eV (0.87 on average) were 58% off, and 86% had the right sign. So rev-vdW-DF2 missed our pass mark (0.2 eV and 25%, with differences under 50% off and 85% right in sign). RPBE met it. Trends between faces are barely tested. No measured case had a halogen, a precursor or a large ligand, or was on Mo or a silicide.", "In all 26 whole reactions that were checked against tabulated enthalpies (of metal halides, carbonyls and RuO₄), all four methods put the way from the gaseous precursor to the film too far uphill, by a mean 1.6 to 1.9 eV a molecule (47% to 57% of the mean size). Their spread doesn't show this error, and how it's shared among the steps is unknown.", "A random 162 steps were searched again on PET-MAD alone, about three times as hard and from another seed. In rev-vdW-DF2 its top was over 0.1 eV lower (about 14% of a typical barrier) in 24, and that much higher in 11. Only 10 of the lower ones were converged saddles that lead to the products, and those were at most 0.5 eV lower.", "As a test of the program alone, VASP made r²SCAN+rVV10 single points on the same structures for 1099 steps of smaller fragments without spin. Its barriers differed from our DFT code's by a mean 0.004 eV (0.6% of their mean size), and by at most 0.03."], "outcome": "The top is a saddle that was converged on DFT's forces, with a negative curvature along its mode. DFT relaxations from its two sides gave the structures before and after it. Those could stop at 0.05 eV/Å, so either may be a shelf and no true minimum.", "top_above_the_reactants_eV": {"rev-vdW-DF2": 1.27, "r²SCAN+rVV10": 1.43, "optB88-vdW": 1.22, "RPBE": 1.35, "range": "0.21 eV, 16% of their mean size (0.21 eV without RPBE)"}, "reaction_energy_eV": {"rev-vdW-DF2": 0.9, "r²SCAN+rVV10": 1.12, "optB88-vdW": 0.84, "RPBE": 0.84, "range": "0.28 eV, 30% of their mean size (0.28 eV without RPBE)", "signs": "agree"}, "rates": {"about": "By transition-state theory, at kT/h over the highest in free energy of the top and the two sides, with no tunnelling, diffusion or count of equivalent paths. Where two fragments meet, a constant is per site, and is to be multiplied by both coverages. The adsorbate's atoms vibrate harmonically on a rigid slab, with imaginary modes and those under 50 cm⁻¹ raised to that, which understates the entropy of what is loosely bound.", "°C": [200, 300, 400], "forward": {"rev-vdW-DF2_zero_point_change_to_the_top_eV": -0.07, "rev-vdW-DF2_prefactor_over_the_top_at_300_°C_per_s": "2.4e+13", "log10_rate_constant_per_s": {"rev-vdW-DF2": [0.5, 2.8, 4.5], "r²SCAN+rVV10": [-1.1, 1.5, 3.3], "optB88-vdW": [1.0, 3.2, 4.8], "RPBE": [-0.3, 2.2, 3.9], "range": [2.1, 1.7, 1.5], "range_without_RPBE": [2.1, 1.7, 1.5]}}, "backward": {"rev-vdW-DF2_zero_point_change_to_the_top_eV": -0.03, "rev-vdW-DF2_prefactor_over_the_top_at_300_°C_per_s": "8.2e+12", "log10_rate_constant_per_s": {"rev-vdW-DF2": [9.2, 9.9, 10.4], "r²SCAN+rVV10": [9.9, 10.5, 10.9], "optB88-vdW": [9.1, 9.8, 10.3], "RPBE": [7.8, 8.8, 9.4], "range": [2.1, 1.7, 1.5], "range_without_RPBE": [0.8, 0.7, 0.6]}}}, "in_rev-vdW-DF2": {"apart": {"CoCp(CO)*": "Co to 2 Co and 1 Si; C to 1 Co", "Co(CO)*": "Co to 3 Co and 2 Si; C to 1 Co", "(Cp)*": "C to 1 Si; C to 1 Co (×2)"}, "along_the_path": {"before": {"eV_against_the_top_on_the_structures_mesh": -0.53, "parting_Co1–C10_Å": 2.16, "bonded": "Co to 3 Co and 2 Si; C to 1 Co (×3); C to 1 Si"}, "top": {"eV_against_the_top_on_the_structures_mesh": 0.0, "parting_Co1–C10_Å": 2.88, "bonded": "Co to 3 Co and 2 Si; C to 1 Si (×2)"}, "after": {"eV_against_the_top_on_the_structures_mesh": -0.36, "parting_Co1–C10_Å": 3.83, "bonded": "Co to 3 Co and 2 Si; C to 1 Si; C to 1 Co (×2)"}}, "at_the_top": {"bonds_to_the_slab_Å": {"Co1–Si(s)": [2.18, 2.23], "Co1–Co(s)": [2.53, 2.56, 2.79], "C2–Si(s)": [2.13], "C4–Si(s)": [2.25]}, "own_bonds_Å": {"C2–C4": 1.51, "C4–C6": 1.43, "C6–C8": 1.4, "C2–C10": 1.45, "C8–C10": 1.42, "Co1–C12": 1.74, "C12–O13": 1.17}, "bader_charge_e": -0.92, "bader_charges_e": {"Co1": -0.08, "C2": -0.35, "C4": -0.24, "C6": -0.05, "C8": -0.03, "C10": -0.11, "C12": 0.76, "O13": -1.11}, "work_function_eV": {"clean": 4.79, "with_it": 4.55}, "d_band_centre_of_the_bonded_atoms_when_clean_eV": -1.15, "largest_move_of_a_slab_atom_Å": 0.23, "wavenumbers_cm-1": "48i 46 69 92 99 123 159 176 203 210 260 310 415 527 552 565 673 740 748 790 807 842 865 910 977 1027 1050 1070 1223 1235 1306 1388 1402 1893 3039 3089 3101 3118 3134", "structure_Å": "Co1 0.00 0.00 1.17; C2 -0.39 -3.95 1.94; H3 -1.39 -4.29 2.20; C4 0.79 -4.89 1.99; H5 0.63 -5.94 2.25; C6 1.91 -4.10 2.39; H7 2.90 -4.50 2.60; C8 1.52 -2.77 2.55; H9 2.17 -1.96 2.87; C10 0.12 -2.64 2.32; H11 -0.51 -1.85 2.74; C12 1.26 0.51 2.25; O13 2.06 0.89 3.01; Co(s) -1.58 0.12 -0.84; Si(s) 0.58 -0.87 -0.80; Si(s) -0.07 1.91 0.12; Co(s) 2.15 0.69 0.03; Co(s) -0.90 -2.40 0.08; Si(s) -0.01 -4.52 -0.08"}}, "doubts": ["Some of these results are doubtful; see the notes after them."], "notes_on_the_results": {"doubts": ["Co(CO)* has a moment, but r²SCAN+rVV10 would make the whole slab a magnet. So that method ran without spin, and its energy includes rev-vdW-DF2's change with spin, of -0.05 eV."]}, "run_times": ["a search for a fragment's poses with the learned potential PET-MAD (109 atoms): 1,239 s on 16 vCPUs (AMD EPYC).", "a search for a step's saddles with the learned potential PET-MAD (109 atoms): 2,570 s on 16 vCPUs (AMD EPYC).", "rev-vdW-DF2 search for a saddle and its ends in our DFT code, with the learned potential PET-MAD choosing the steps, 2 runs (109 atoms): 1,102 to 3,949 s each on 16 vCPUs (AMD EPYC).", "rev-vdW-DF2 relaxation of a slab in our DFT code (96 atoms): 26 s on 16 vCPUs (AMD EPYC).", "rev-vdW-DF2 single point on a slab in our DFT code, with a search for lower electronic states, 2 runs (96 atoms): 18 to 381 s each on 16 vCPUs (AMD EPYC).", "r²SCAN+rVV10 single point on a slab in our DFT code, with a search for lower electronic states, 2 runs (96 to 109 atoms): 173 to 253 s each on 16 vCPUs (AMD EPYC).", "optB88-vdW single point on a slab in our DFT code, with a search for lower electronic states, 2 runs (96 to 109 atoms): 42 to 108 s each on 16 vCPUs (AMD EPYC).", "RPBE single point on a slab in our DFT code, with a search for lower electronic states, 2 runs (96 to 109 atoms): 36 to 77 s each on 16 vCPUs (AMD EPYC).", "searches for saddles and their ends with a learned potential, and not DFT (109 atoms): 40 s on one shared H100.", "rev-vdW-DF2 single point on a slab in our DFT code, with a search for lower electronic states (109 atoms): 387 s on 32 vCPUs (AMD EPYC).", "rev-vdW-DF2 force constants of an adsorbate by finite differences in our DFT code, 3 runs (109 atoms): 1,143 to 1,571 s each on 16 vCPUs (AMD EPYC)."]}